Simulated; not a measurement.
{"formula": "Pt2ZrIn", "space_group": "Fm-3m", "property": "phonon spectrum", "method": {"name": "harmonic phonons by finite displacements in r²SCAN", "program": "Our DFT code for the forces and phonopy 4.13 for the interpolation, with our own scripts for the force constants and sums", "known_error": "In our tests of r²SCAN, 11 of 136 crystals with a measured structure had an imaginary mode, and in 7 crystals whose lowest mode was at 20i to 73i cm⁻¹, VASP's lay within 9 cm⁻¹ of it."}, "notes": ["The force constants are from frozen waves at 6 distinct wavevectors, on a superlattice that is at least 13 Å across.", "The electrons are smeared by 0.15 eV, which weakens any anomaly that comes from the Fermi surface.", "The zone's boundary is listed only where a wave doubles the cell.", "In a metal an imaginary mode can depend on the functional: in our test on a compound without moments, one of about 70i cm⁻¹ in r²SCAN was a real 75 in PBEsol.", "The k-points can move a metal's low modes far: in our tests a denser mesh raised one by half in one metal, and made a large imaginary one real in another.", "The dispersion's lines are in the reciprocal axes of the conventional cell, and run from Γ up to the wave that doubles the primitive cell. A point with * is interpolated, which is least sure for the lowest branches, and can make a real mode imaginary.", "A negative frequency is an imaginary one.", "Wavevectors q are in the reciprocal axes of the conventional cell.", "The values leave out spin–orbit coupling."], "caution": "Some of these results are doubtful; see the notes after them.", "structure": {"cell": {"a": 6.614}, "sites": [["Pt", "8c", 0.25, 0.25, 0.25], ["Zr", "4a", 0, 0, 0], ["In", "4b", 0.5, 0.5, 0.5]], "relaxed_in": "r²SCAN", "starting_structure": "a calculated one from the Materials Project"}, "values": {"has_imaginary_modes": true, "most_imaginary_frequency_cm-1": -38, "most_imaginary_at": "q = (1/2, 1/2, 0)", "highest_frequency_cm-1": 194, "optical_frequencies_at_gamma_cm-1": [35, 35, 35, 125, 125, 125, 164, 164, 164], "frequencies_at_zone_boundary_cm-1": {"X": [-33, -13, -13, 64, 64, 89, 98, 120, 120, 174, 174, 194], "L": [18, 18, 31, 31, 50, 56, 141, 141, 141, 153, 153, 173]}, "dispersion_cm-1": {"(ζ, 0, 0)": {"ζ = 0": [0, 0, 0, 35, 35, 35, 125, 125, 125, 164, 164, 164], "ζ = 1/4*": [21, 21, 36, 39, 39, 40, 125, 125, 134, 159, 166, 166], "ζ = 1/2": [24, 24, 29, 51, 51, 67, 123, 123, 132, 166, 169, 169], "ζ = 3/4*": [-19, 10, 10, 61, 61, 83, 110, 121, 121, 173, 173, 186], "ζ = 1": [-33, -13, -13, 64, 64, 89, 98, 120, 120, 174, 174, 194]}, "(ζ, ζ, 0)": {"ζ = 0": [0, 0, 0, 35, 35, 35, 125, 125, 125, 164, 164, 164], "ζ = 1/4*": [-21, 24, 32, 39, 41, 64, 123, 132, 135, 160, 161, 166], "ζ = 1/2": [-38, 18, 33, 43, 54, 75, 112, 139, 140, 153, 170, 173], "ζ = 7/12*": [-38, 26, 40, 47, 51, 69, 109, 137, 137, 157, 174, 178], "ζ = 3/4*": [-30, 29, 46, 47, 57, 64, 104, 128, 132, 168, 177, 189], "ζ = 1": [-33, -13, -13, 64, 64, 89, 98, 120, 120, 174, 174, 194]}, "(ζ, ζ, ζ)": {"ζ = 0": [0, 0, 0, 35, 35, 35, 125, 125, 125, 164, 164, 164], "ζ = 1/8*": [6, 6, 29, 38, 38, 47, 127, 127, 128, 163, 163, 163], "ζ = 1/4*": [9, 9, 26, 39, 39, 73, 131, 131, 134, 160, 160, 163], "ζ = 3/8*": [14, 14, 33, 34, 34, 72, 137, 137, 140, 156, 156, 169], "ζ = 1/2": [18, 18, 31, 31, 50, 56, 141, 141, 141, 153, 153, 173]}}, "density_of_states": {"bin_width_cm-1": 10, "percent_of_modes": [1, 5, 5, 9, 9, 7, 3, 4, 0, 0, 2, 5, 8, 8, 3, 4, 9, 8, 3, 1], "percent_imaginary": 7.1}, "mean_frequency_cm-1": null, "zero_point_energy_meV_per_atom": null, "vibrational_entropy_J_per_K_mol_atoms": null, "isochoric_heat_capacity_J_per_K_mol_atoms": null}, "ground_state": {"method": "r²SCAN", "program": "our DFT code", "energy_above_hull_meV_per_atom": 58, "magnetic_order": "none"}, "notes_on_the_results": {"notes": ["The imaginary modes weren't calculated again with more k-points, although too few can make one where the bands are steep.", "There are imaginary modes at 2 of the 6 wavevectors that were calculated. The lowest calculated mode is 38i cm⁻¹ at q = (1/2, 1/2, 0). It has 77% of its kinetic energy on Pt and 14% on In, and moves the atoms mostly across the wavevector. Pt moves furthest. So the crystal, as calculated, would distort at 0 K, unless zero-point motion prevents it. Heat can make such a structure stable, which harmonic phonons can't show.", "The sums over the modes don't count as values, since they need every mode to be real. With every imaginary mode, which is 7.1% of all, taken as a real one of the same size, the sums over the zone give a mean frequency of 94 cm⁻¹, a zero-point energy of 17.5 meV per atom, and at 298 K an entropy of 52.3 and a heat capacity of 24.4 J/(K·mol of atoms). The lowest gap in the spectrum runs from 89 to 98 cm⁻¹."]}, "run_times": {"this_property": ["Our DFT code, r²SCAN single point (4 atoms, 12×12×12 k-mesh): 12 s on 4 vCPUs (Intel Xeon).", "Our DFT code, r²SCAN single point, 11 runs: from 18 s (4 atoms, 12×12×12 k-mesh) to 2.4 min (16 atoms, 432 k-points) on 16 vCPUs, summing to 12 min.", "phonopy, phonon spectrum and thermal properties from given force constants (4 atoms): 2 s on 4 vCPUs (AMD EPYC).", "phonopy, phonon density of states from given force constants (4 atoms): 2 s on 4 vCPUs (AMD EPYC).", "phonopy, phonon dispersion from given force constants (4 atoms): 2 s on 4 vCPUs (AMD EPYC).", "Together these used 3.3 vCPU-hours."]}}